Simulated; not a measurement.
{"formula": "Cs2B12H12", "space_group": "Fm-3", "property": "elastic stiffness", "method": {"name": "r²SCAN, from the stresses under strains of about 1% with the atoms relaxed, at 0 K", "program": "dft", "known_error": "In our tests of r²SCAN on semiconductors and insulators without moments, the bulk modulus was typically 6% from the measured one (167 crystals), and the shear modulus 4%, mostly too high (57)."}, "notes": ["The constants are the independent ones, in Voigt's notation.", "The first three moduli are a polycrystal's, as Hill's means of Reuss's and Voigt's bounds, and they give the sound speeds and the Debye temperature. The hydrostatic bulk modulus is a single crystal's, in the limit of zero pressure. The minimum conductivity is Cahill's estimate of what vibrations alone would carry in the same solid fully disordered, at high temperature, and isn't the crystal's.", "An elastically stable crystal can still have unstable vibrations.", "The remaining notes are on the crystal's structure and ground state.", "The gap in r²SCAN is typically 20 to 30% too narrow, by our tests."], "values": {"bulk_modulus_GPa": 10.6, "shear_modulus_GPa": 5.0, "young_modulus_GPa": 13.0, "poisson_ratio": 0.3, "elastically_stable": true, "elastic_constants_GPa": {"C11": 15.9, "C12": 8.0, "C44": 5.9}, "density_g_per_cm3": 1.89, "hydrostatic_bulk_modulus_GPa": 10.6, "bulk_modulus_bounds_GPa": [10.6, 10.6], "shear_modulus_bounds_GPa": [4.9, 5.1], "universal_anisotropy_index": 0.18, "bulk_over_shear_modulus": 2.11, "young_moduli_along_x_y_z_GPa": [10.5, 10.5, 10.5], "linear_compressibilities_along_x_y_z_per_TPa": [31.3, 31.3, 31.3], "longitudinal_sound_speed_km_per_s": 3.03, "transverse_sound_speed_km_per_s": 1.63, "mean_sound_speed_km_per_s": 1.82, "debye_temperature_K": 226, "minimum_lattice_thermal_conductivity_W_per_m_K": 0.61}, "structure": {"cell": {"a": 11.272}, "sites": [["Cs", "8c", 0.25, 0.25, 0.25], ["B", "48h", 0, 0.0787, 0.1275], ["H", "48h", 0, 0.1338, 0.2184]], "relaxed_in": "r²SCAN", "starting_structure": "a measured one from the Crystallography Open Database"}, "ground_state": {"method": "r²SCAN", "program": "dft", "energy_above_hull_meV_per_atom": 0, "magnetic_order": "none"}, "run_times": {"this_property": ["r²SCAN relaxation in a fixed cell for the elastic constants, 3 runs (26 atoms, 4×4×4 k-mesh): from 5 s (1 step) to 19 s (5 steps) on 16 vCPUs (AMD EPYC), summing to 31 s."]}}